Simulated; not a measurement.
{"formula": "MgSeO3", "space_group": "Pnma", "property": "point defect", "of": {"defect": "interstitial Li"}, "method": {"name": "r²SCAN supercell at one k-point, searched from several starting structures in PBEsol, corrected for its size, and set against HSE06's band edges", "program": "VASP 6.6.1, with our DFT code for the band edges and the permittivity, and pydefect 0.10.1 for the correction"}, "notes": ["Charges from +1 to −3 were calculated, in a supercell of 80 atoms whose images lie 10.0 Å apart. There, at one mean-value k-point, away from Γ, VASP relaxed eleven defect structures with PBEsol, and then, with r²SCAN, the best at each charge that the defect held. A relaxation stops, often at its first step in the second functional, once it is predicted to gain under 4 meV more in the first or 8 meV in the second, and that gain is counted. One that runs out of steps may have up to 50 meV left. The size correction (after Kumagai and Oba) uses a static permittivity of 7.2 to 10.6 by axis.", "O₂ is taken as no richer than at 1000 K and 1 bar, and all else is at 0 K.", "Only its likeliest places were calculated, so a lower one may have been missed. Only the nearest neighbours are listed, so longer bonds may be left out. HSE06 often makes so wide a gap too narrow, by a few tenths of an eV or, in the widest, by over 2 eV, so levels may lie further from one edge or both than is given, and one just inside the true gap may be missed. The edges' error also passes into the formation energies of charged states, and of those with a shallow or localised carrier.", "The remaining notes are on the crystal's structure and ground state.", "A real form can lie above another if it is made at high pressure or temperature. DFT can also misrank two forms, as r²SCAN puts rutile above anatase, and hcp Co above bcc.", "The gap in r²SCAN is typically 20 to 30% too narrow, by our tests."], "caution": "Some of these results are doubtful; see the notes after them.", "structure": {"cell": {"a": 5.933, "b": 7.663, "c": 5.004}, "sites": [["Mg", "4a", 0, 0, 0], ["Se", "4c", 0.0224, 0.25, 0.4819], ["O", "4c", 0.0691, 0.25, 0.8208], ["O", "8d", 0.1825, 0.0787, 0.3619]], "relaxed_in": "r²SCAN", "starting_structure": "a calculated one from the Materials Project"}, "values": {"host_band_gap_eV": 5.61, "stable_charges": [1], "further_charges_may_be_stable": true, "transition_levels": [], "formation_energy_with_fermi_level_at_valence_band_top_eV": {"+1": 0.55}, "formation_energy_with_fermi_level_in_mid_gap_eV": 3.36, "growth_for_these_energies": {"favours_the_defect": "most", "chemical_potentials_from_elements_at_0_K_eV": {"Li": -3.19}, "in_equilibrium_with": ["elemental Se", "solid MgO from the Materials Project", "solid Li₂Mg₃(SeO₃)₄ (structure by analogy)"]}}, "ground_state": {"method": "r²SCAN", "program": "our DFT code", "energy_above_hull_meV_per_atom": 37, "magnetic_order": "none"}, "notes_on_the_results": {"notes": ["Aligned by the mean electrostatic potential, HSE06's valence-band top lies 0.59 eV below r²SCAN's, and its conduction-band bottom 0.39 eV above r²SCAN's, whose gap is 4.63 eV with the supercell's settings. Unless it is said below, a deep level stays put while those edges move, so its depth changes by that edge's shift.", "At a charge of +1, it has 4 O at 1.78 to 1.88 Å. At a charge of −1, it has 3 O at 1.82 to 1.88 Å, and one Se atom has moved 1.1 Å away from it. At a charge of −2, with one unpaired electron and 48% of the atoms' spin on one Se, it has 4 O at 1.88 to 2.16 Å and 1 Se at 2.21 Å, and one Se atom has moved 0.9 Å away from it. At a charge of −3, it has 3 O at 1.90 to 1.94 Å and 1 Se at 2.24 Å, and one O atom has moved 1.1 Å away from it.", "From its element at 0 K, whatever else that would form, it costs 3.19 eV less.", "The following capture's numbers are only for information, and aren't settled, since the energy of one of its two charges isn't. At a charge of −1 the defect can capture a hole from the valence-band top, which frees 3.43 eV. The atoms then rearrange, by 16.2 amu^½ Å in mass-weighted distance, and give 1.95 eV to phonons, so the emission peaks at 1.48 eV. Of that relaxation, 0.33 eV is the correction for the cell's size, mostly for the ions' polarisation beyond it. The motion and its forces are only those within the cell. An atom moves by 1.5 Å or more, so that distance is too long if a like site lies nearer. By the forces that set off that motion, the phonons' mean energy is 37 meV, and so the Huang–Rhys factor is 53. That makes the band 0.63 eV wide at half its height in the cold, and 0.81 eV at 300 K. The two states' parabolas cross 0.28 eV up, which is the classical barrier to capture without light. Any error in HSE06's gap passes into these energies. This capture is at the level (0/−1), 3.43 eV above the valence-band top and 2.18 eV below the conduction-band bottom. That isn't among the levels above, since the state at a charge of 0 misses being stable by 0.18 eV where it comes nearest. In that state, with one unpaired electron and 79% of the atoms' spin on one Se and one O, it has 4 O at 1.79 to 1.93 Å.", "At a charge of −1 or −2 or −3 the defect has more electrons than its kind usually holds. The extra electrons may be trapped on the host's atoms beside it, and no run shows whether they would be lower if trapped far away.", "A charge more negative than 0 would be unusual for this defect, and isn't counted. Whether a charge more negative than +1 is stable isn't known, since that turns on an energy that this method can't give.", "These numbers aren't settled, and are only for information. With the Fermi level at the valence-band top, the formation energy came out at 4.34 eV at a charge of 0, 7.77 eV at −1, 11.76 eV at −2 and 15.91 eV at −3. Counted from the valence-band top, the runs put the level (+1/−1) at 3.61 eV, the level (−1/−2) at 3.99 eV and the level (−2/−3) at 4.15 eV.", "The remaining notes are on the crystal's structure and ground state.", "The crystal lies 37 meV per atom above another structure of this formula, one built by analogy with a form of NiSeO₃, in space group C2/c."], "on_the_method": {"known_error": "This sort of defect wasn't checked systematically, but donors' levels deeper than 0.1 eV were 0.4 eV from measured ones on average, and anion vacancies' 0.6 eV; formation energies were 0.5 eV off for Schottky and Frenkel pairs, nearly all in halides, and a like calculation of neutral oxygen vacancies was 0.8 eV off."}}, "run_times": {"this_property": ["Our DFT code, r²SCAN single point (20 atoms, 54 k-points): 10 s on 4 vCPUs (AMD EPYC).", "Our DFT code, HSE06 single point with band energies (20 atoms, 24 k-points, bands at 2 k-points): 53 s on 16 vCPUs (AMD EPYC).", "Our DFT code, r²SCAN single point with band energies (20 atoms, 96 k-points, bands at 4 k-points): 14 s on 4 vCPUs (AMD EPYC).", "Our DFT code, r²SCAN DFPT Γ-point phonons, permittivity and Born charges with their ground state (20 atoms, 54 k-points, further k-points of its own for the field's response): 34 s on 16 vCPUs (AMD EPYC).", "pydefect, finite-size charge corrections, 14 runs: 2 s each on 4 vCPUs (AMD EPYC), summing to 28 s.", "Its runs, timed or not, include those on the perfect crystal, and any on an element, but not those behind its hull of competing phases."]}}